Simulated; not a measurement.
{"formula": "LaRuO4F", "space_group": "C2/m", "property": "altermagnetism and spin splitting", "method": {"name": "r²SCAN", "program": "dft", "known_error": "Its classing of a given order agreed with a second analysis for all 137 antiferromagnets in our tests, so it is as sure as the calculated order and structure."}, "notes": ["The remaining notes are on the crystal's structure and ground state.", "r²SCAN can choose the wrong magnetic order, or give one to a crystal that really has none."], "caution": "The crystal's structure or ground state is in some doubt; see the notes after the results.", "structure": {"cell": {"a": 9.836, "b": 7.543, "c": 7.105, "beta": 105.62}, "sites": [["La", "4i", 0.2045, 0, 0.1067], ["Ru", "4i", 0.3518, 0, 0.7142], ["O", "4i", 0.2509, 0, 0.4736], ["O", "4i", 0.4676, 0, 0.2591], ["O", "8j", 0.1962, 0.3257, 0.1425], ["F", "4i", 0.0163, 0, 0.8249]], "relaxed_in": "r²SCAN", "starting_structure": "a calculated one from the Alexandria database"}, "values": {"is_altermagnet": false, "largest_spin_moment_within_a_sphere_μB": 0.76}, "ground_state": {"method": "r²SCAN", "program": "dft", "energy_above_hull_meV_per_atom": 94, "magnetic_order": "antiferromagnetic"}, "notes_on_the_results": {"notes": ["In the calculated order, spins are opposed in all of the Ru–Ru pairs at 4.31 Å and in all at 4.75 Å. The real crystal's pattern can be another.", "It isn't an altermagnet, since a translation takes one spin's atoms to the other's, which makes the two spins' bands the same at every k-point. None of the orders that were searched is one.", "The remaining notes are on the crystal's structure and ground state.", "Without a U, the gap in r²SCAN of a compound with moments on an open d shell can be several times too narrow.", "The ground state leaves out spin–orbit coupling, which is strong on Ru, and can change or remove the moments, and with them the order and any gap."]}}